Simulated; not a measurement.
{"formula": "Hg5I2", "space_group": "C2/m", "property": "refractive index and optical absorption", "method": {"name": "r²SCAN+rVV10 by independent particles, moved to HSE06's gap, without excitons, local fields, phonons or spin–orbit coupling", "program": "dft", "known_error": "In our tests on 54 crystals with direct gaps over 1.2 eV, it missed the refractive index measured below the gap by 3% on average, while Abbe numbers were about a quarter too high, and absorption near the edge was often only half the measured."}, "notes": ["If p, d or f levels of Hg and I form a band edge, spin–orbit coupling mixes them, which can brighten a weak or forbidden transition, though not one that parity forbids, and can shrink the spread between polarisations.", "Coordinates of k are in the reciprocal axes of the conventional cell.", "The remaining notes are on the crystal's structure and ground state.", "Without spin–orbit coupling, a narrow gap in r²SCAN+rVV10 of a compound of Sb, Te, Hg or Tl can be too wide as well as too narrow.", "With spin–orbit coupling a gap in r²SCAN+rVV10 is usually too narrow, so it needn't be nearer the real one than the gap without."], "caution": "Some of these results are doubtful; see the notes after them.", "values": {"refractive_index_at_long_wavelengths": 3.5, "electronic_permittivity": 12.2, "refractive_index_at_589_nm": 4.22, "refractive_index_at_589_nm_by_polarisation": {"nearly perpendicular to the ab plane": 3.67, "along b": 3.79, "at 3° from a": 5.08}, "birefringence_at_long_wavelengths": 0.587, "birefringence_at_589_nm": 1.407, "abbe_number": null, "onset_of_direct_absorption_at_1_per_μm_eV": 1.22, "onset_above_band_gap_eV": 0.58, "onset_of_direct_absorption_at_10_per_μm_eV": 1.63, "direct_absorption_at_589_nm_per_μm": 32, "efficiency_of_an_ideal_solar_cell_0.5_μm_thick_by_direct_absorption_percent": 12.9}, "structure": {"cell": {"a": 11.493, "b": 6.673, "c": 6.926, "beta": 124.67}, "sites": [["Hg", "2a", 0, 0, 0], ["Hg", "4e", 0.25, 0.25, 0], ["Hg", "4i", 0.1267, 0, 0.5396], ["I", "4i", 0.3929, 0, 0.628]], "relaxed_in": "r²SCAN+rVV10", "starting_structure": "a calculated one from the Alexandria database"}, "ground_state": {"method": "r²SCAN+rVV10", "program": "dft", "energy_above_hull_meV_per_atom": 17, "magnetic_order": "none"}, "notes_on_the_results": {"notes": ["Every transition is moved up by 0.10 eV, which makes the least direct gap 1.05 eV, as in HSE06. The band gap in HSE06 is 0.63 eV, and without phonons nothing is absorbed between the two.", "The transition across r²SCAN+rVV10's least direct gap, at a point near k = (0.64, 0, 0.06), is weak: its Kane energy 2|p|²/m is 0.83 eV, as a mean over polarisations. The first transition at that point whose mean Kane energy is 1 eV or more lies 0.49 eV higher.", "Some polarisation reaches 1 per μm at 1.11 eV, and at 1.49 eV all of them do, a spread of 0.39 eV. The first polarisation lies along b and the last at 60° from a, 90° apart.", "Up to 8 eV, the mean ε₂, smoothed by 0.1 eV, has a peak of 17 at 3.0 eV.", "Light of 589 nm lies above the direct gap, so the index there is the real part of a complex one, which we haven't tested and which can change fast with the wavelength. The mean index doesn't rise from 656 nm to 486, where it is 4.58 and 3.69, so it has no Abbe number.", "Sunlight (AM1.5G) offers 61.2 mA/cm² above the band gap of 0.63 eV, of which a film 500 nm thick on a mirror, with no reflection at its front, absorbs 40.0 by direct transitions. With only the radiative loss of a perfect absorber with that gap, a film's efficiency would be 12.9%. With so indirect a gap a real film also absorbs with a phonon's help, as silicon does, and could be far more efficient.", "Spin–orbit coupling, which is left out, narrows the least direct gap by 0.15 eV, and may move the onsets by as much.", "The onsets share the error of HSE06's gap. In our tests on 27 semiconductors to which it gave under 1 eV, HSE06 missed the measured gap by 0.2 eV on average."]}, "run_times": {"this_property": ["HSE06 single point with band energies (7 atoms, 4×4×4 k-mesh, bands at 6 k-points): 26 s on 16 vCPUs (Intel Xeon).", "r²SCAN+rVV10 single point with independent-particle optics (7 atoms, 144 k-points, 72-point k-mesh for the optics, 106 bands, k·p interpolation between the k-points): 80 s on 4 vCPUs (Intel Xeon).", "r²SCAN+rVV10 single point with independent-particle optics (7 atoms, 144 k-points, 1 k-point for the optics, 12 empty bands): 38 s on 4 vCPUs (Intel Xeon).", "Together these used 15 vCPU-minutes."]}}